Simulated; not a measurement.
{"formula": "CaBe2N2", "space_group": "I4/mcm", "property": "lattice thermal conductivity", "of": {"temperature_K": 600}, "method": {"name": "the phonons' Boltzmann equation with three-phonon, four-phonon and isotope scattering, and wave-like tunnelling between branches, on forces from r²SCAN", "program": "Our DFT code, phono3py 4.13 and FourPhonon 1.3, with our own scripts for the force constants", "known_error": "In our test of r²SCAN near 300 K on 44 crystals that are bonded in three dimensions, it lay typically 13% above single crystals' measured values and 50% above polycrystals', and one in ten was off by a factor of 2."}, "notes": ["The conductivity is a mean over directions, for the perfect lattice as it is at 0 K, whether or not that survives to this temperature.", "The force constants were fitted to the forces in 82 randomly displaced supercells, with Born charges found by perturbation theory in our DFT code with r²SCAN.", "The strongest bonds set the cubic forces' share, which says little of a loosely held atom.", "The carriers' medians are weighted by the heat that each mode carries, and that of the free path needn't be the product of the other two. These medians follow whichever modes still carry the heat, so more scattering can raise them.", "The carriers' speed along a direction is only its part that way, and the figures that name no direction are of the mean.", "Branches are counted from the lowest at each wavevector.", "The phonons' mesh has 1,134 wavevectors, and a listed mode's share of the heat is that of all its equivalent wavevectors together. The modes nearest Γ also stand for the longer waves that the mesh misses, so their shares, and those of the lowest frequencies, depend on the mesh. The four-phonon rates are sampled at random, so the lifetime and share of a mode that is scattered mostly that way can be far off.", "Tunnelling between branches is in the conductivity, and is left out of the shares of the heat and of the medians.", "The grains' walls are taken to scatter every phonon. The values by axis within one grain have the bulk crystal's tunnelling.", "Wavevectors q are in the reciprocal axes of the conventional cell.", "The remaining notes are on the crystal's structure and ground state.", "The gap in r²SCAN is typically 20 to 30% too narrow, by our tests."], "values": {"conductivity_W_per_m_K": 8.2, "conductivity_by_axis_W_per_m_K": {"a": 10, "b": 10, "c": 3.6}, "isotopically_pure_conductivity_W_per_m_K": 8.2, "conductivity_in_100_nm_grains_W_per_m_K": 7.6, "conductivity_by_axis_within_one_100_nm_grain_W_per_m_K": {"a": 9.7, "b": 9.7, "c": 3.4}, "frequency_below_which_heat_is_carried_in_100_nm_grains_cm-1": {"50%": 331, "90%": 615}, "percent_of_heat_by_the_lowest_three_branches_in_100_nm_grains": 29, "lattice_thermal_diffusivity_mm2_per_s": 2.4, "isochoric_heat_capacity_MJ_per_m3_K": 3.36, "heat_carriers": {"median_free_path_nm": 4.3, "median_speed_km_per_s": 5.0, "median_lifetime_ps": 1.1, "percent_of_heat_capacity_that_carries_half_the_heat": 7.1}, "heat_carriers_along_the_best_direction": {"median_speed_km_per_s": 4.8, "median_lifetime_ps": 1.0, "percent_of_heat_capacity_that_carries_half_the_heat": 3.8}, "heat_carriers_along_the_worst_direction": {"median_speed_km_per_s": 2.6, "median_lifetime_ps": 1.2, "percent_of_heat_capacity_that_carries_half_the_heat": 2.1}, "frequency_below_which_heat_is_carried_cm-1": {"50%": 300, "90%": 613}, "percent_of_heat_by_frequency_cm-1": {"0 to 100": 15, "100 to 200": 23, "200 to 300": 13, "300 to 400": 7, "400 to 500": 6, "500 to 600": 25, "600 to 700": 6, "700 to 800": 2, "over 800": 4}, "percent_of_heat_by_branch": {"1": 9, "2": 11, "3": 12, "4": 2, "5": 4, "6": 1, "7 to 30": 61}, "modes_that_carry_the_most_heat": [{"branch": 3, "at": "q = (1/9, 1/9, 0)", "equivalent_wavevectors": 4, "frequency_cm-1": 117, "speed_km_per_s": 11, "lifetime_ps": 5.7, "percent_of_heat": 2.1}, {"branch": 3, "at": "q = (1/9, 1/9, 1/7)", "equivalent_wavevectors": 8, "frequency_cm-1": 118, "speed_km_per_s": 10, "lifetime_ps": 3.4, "percent_of_heat": 1.8}, {"branch": 2, "at": "q = (1/9, 0, 0)", "equivalent_wavevectors": 4, "frequency_cm-1": 56, "speed_km_per_s": 8.1, "lifetime_ps": 7.3, "percent_of_heat": 1.6}, {"branch": 3, "at": "q = (1/9, 0, 0)", "equivalent_wavevectors": 4, "frequency_cm-1": 69, "speed_km_per_s": 10, "lifetime_ps": 4.1, "percent_of_heat": 1.4}, {"branch": 2, "at": "q = (1/9, 0, 1/7)", "equivalent_wavevectors": 8, "frequency_cm-1": 62, "speed_km_per_s": 7.3, "lifetime_ps": 4.3, "percent_of_heat": 1.4}, {"branch": 3, "at": "q = (1/9, 0, 1/7)", "equivalent_wavevectors": 8, "frequency_cm-1": 77, "speed_km_per_s": 8.7, "lifetime_ps": 2.9, "percent_of_heat": 1.3}, {"branch": 2, "at": "q = (2/9, 1/9, 1/7)", "equivalent_wavevectors": 16, "frequency_cm-1": 90, "speed_km_per_s": 7.4, "lifetime_ps": 1.8, "percent_of_heat": 0.9}, {"branch": 1, "at": "q = (1/9, 0, 1/7)", "equivalent_wavevectors": 8, "frequency_cm-1": 50, "speed_km_per_s": 5.2, "lifetime_ps": 5.1, "percent_of_heat": 0.8}], "heat_capacity_weighted_anharmonic_linewidth_percent_of_frequency": 2.8, "cubic_forces_at_classical_thermal_displacements_percent_of_harmonic": 19, "four_phonon_percent_of_heat_carrying_phonons_scattering": 23, "tunnelling_percent_of_conductivity": 9}, "structure": {"cell": {"a": 5.534, "c": 6.843}, "sites": [["Ca", "4a", 0, 0, 0.25], ["Be", "8h", 0.1259, 0.6259, 0], ["N", "8h", 0.3305, 0.8305, 0]], "relaxed_in": "r²SCAN", "starting_structure": "a measured one from the Crystallography Open Database"}, "ground_state": {"method": "r²SCAN", "program": "our DFT code", "energy_above_hull_meV_per_atom": 0, "magnetic_order": "none"}, "repeats": [{"of": "the phonons' Boltzmann equation", "report": ["Lattice thermal conductivity at 600 K: 8.20 W/(m K), as a mean over directions. phono3py solved the phonons' Boltzmann equation with three-phonon and isotope scattering, and FourPhonon's rates of four-phonon scattering. The force constants were fitted to the forces of VASP's r²SCAN in 82 randomly displaced supercells, with Born charges found by perturbation theory in our DFT code with r²SCAN. VASP repeated the displaced supercells, on our DFT code's structure, and its restoring forces differ by 1.9%. The whole fit was made again, to its forces alone.", "It is 10.5 in the plane of a and b, and 3.70 along c.", "The heat capacity is 3.37 MJ/(m³ K). In displacements as large as classical thermal motion's, the cubic forces are 19% of the harmonic ones. The strongest bonds set that figure, which says little of a loosely held atom. Over all the modes, most of which carry little heat, the phonons' widths are on average 2.8% of their frequencies. Four-phonon collisions make 23% of the scattering of those that carry the heat.", "Half of the heat is carried by phonons below 296 cm⁻¹, and nine tenths below 612, in a spectrum that reaches 1168. Half is carried by free paths of over 4.2 nm, in modes that hold 7.3% of the heat capacity. Half is carried by phonons that are faster than 5.0 km/s, and half by those that live longer than 1.0 ps. These medians follow whichever modes still carry the heat, so more scattering can raise them. Those figures are of the mean over directions. In the worst one, half of the heat is carried by modes that hold 2.1% of the heat capacity, and the carriers' velocities have a median component that way of 2.5 km/s, and their lifetimes a median of 1.3 ps. In the best, those are 3.8%, 4.7 km/s and 0.98 ps.", "It would be 35% higher without four-phonon scattering, the same with one isotope of each element, and 1% lower by relaxation times, which treat every collision as resisting the flow. Tunnelling between modes gives 9% of it, or 0.75 W/(m K), which is left out of the shares of the heat above. Our own correction for the longest sound waves, which phono3py's mesh samples poorly, gives 4% of it. In grains of 100 nm, whose walls scatter every phonon, it is 7.57 W/(m K), or 92% as much. Tunnelling isn't calculated again for the mean values without four-phonon scattering, with one isotope of each element and in grains, but is held at 0.75 W/(m K).", "Any Born charges are our DFT code's, and the same programs solved the Boltzmann equation for both."], "run_times": {"this_calculation": ["phono3py and FourPhonon, phonon Boltzmann transport with three-phonon scattering and randomly sampled four-phonon processes, after a fit of force constants to given forces (10 atoms, 1,134 three-phonon q-points): 3.9 min on 16 vCPUs (Intel Xeon)."]}}], "notes_on_the_results": {"notes": ["The conductivity would be 35% higher without four-phonon scattering, and 1% lower in the relaxation-time approximation.", "Our own correction for the longest sound waves, which phono3py's mesh samples poorly, gives 4% of the conductivity.", "Tunnelling isn't calculated again for the mean values without four-phonon scattering, with one isotope of each element and in grains, but is held at 0.74 W/(m K).", "By the fitted force constants, the lowest optical mode at Γ is 146 cm⁻¹, moving the atoms mostly perpendicular to c, with 91% of its kinetic energy on Ca; and the lowest mode of the waves that double the cell, at q = (1/2, 1/2, 0), is 100 cm⁻¹, with 54% of its kinetic energy on Ca, 27% on N and 19% on Be.", "A separate calculation of its harmonic spectrum, by frozen waves, found no imaginary mode at its own wavevectors."]}, "run_times": {"this_property": ["Our DFT code, r²SCAN single point, 6 runs (50 atoms): from 9 s to 10 s (both of those: 12 k-points) on 16 vCPUs (AMD EPYC), summing to 57 s.", "Our DFT code, r²SCAN single point, 80 runs: from 6 s (30 atoms, 12 k-points) to 21 s (50 atoms, 9 k-points) on 4 vCPUs (AMD EPYC), summing to 20 min.", "Our DFT code, r²SCAN DFPT permittivity and Born charges with their ground state (10 atoms, 5×5×5 k-mesh, further k-points of its own for the field's response): 7 s on 4 vCPUs (AMD EPYC 9R45).", "phono3py and FourPhonon, phonon Boltzmann transport with three-phonon scattering and randomly sampled four-phonon processes, after a fit of force constants to given forces (10 atoms, 1,134 three-phonon q-points): 3.8 min on 16 vCPUs (Intel Xeon)."]}}